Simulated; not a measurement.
{"formula": "Y3Ag4AsS8", "space_group": "R-3m", "property": "orbital make-up of the electronic states", "method": {"name": "r²SCAN, with Löwdin's projections of the states", "program": "our DFT code", "known_error": "In our tests on 61 crystals, our DFT code and VASP agreed within 0.05 eV on a centre and 1 point on a share nine times in ten, but another choice of orbitals often changes a share by 10 to 60% of itself, and typically moves a centre by 0.1 eV, or by 0.3 for an early metal's d and 0.7 for a metal's p."}, "notes": ["Our DFT code projects the states on free atoms' orbitals, made orthogonal by Löwdin's method, and our own script averages over energy, so counts and shares are approximate.", "A shell's centre is the mean energy of the middle 80% of its filled states, over all its element's atoms, and its marks are the means around their 10% and 90% points. Its count includes its share of the bonds, so a formally empty shell has one too.", "Energies are from the valence-band top, and states are counted down to −12 eV, or −17 for Y 4d, As 4s, As 4p and S 3p. A shell may have gaps between its marks, so its centre is a mean and needn't be a level. Weight in a distant band can pull a mark far out, and the centre too.", "The shares of the highest filled and the lowest empty state are means over any states that are degenerate with them. Those within 0.3 eV can differ, since a flatter band nearby can outweigh that state.", "The d shell of Y is wide enough to take in part of the neighbours' states, so its weight in the filled states can be too high.", "The remaining notes are on the crystal's structure and ground state.", "r²SCAN puts Cu's and Ag's filled d levels too high, so such a compound's gap is typically 0.6 to 1.1 eV too narrow, and can close."], "caution": "Some of these results are doubtful; see the notes after them.", "values": {"filled_shells": {"Ag 4d": {"electrons_per_atom": 9.9, "centre_eV": -2.97, "lower_mark_eV": -4.0, "upper_mark_eV": -1.2}, "Y 4d": {"electrons_per_atom": 1.8, "centre_eV": null, "lower_mark_eV": null, "upper_mark_eV": -0.9}, "As 4s": {"electrons_per_atom": 1.9, "centre_eV": -10.18, "lower_mark_eV": -13.9, "upper_mark_eV": -1.8}, "As 4p": {"electrons_per_atom": 2.5, "centre_eV": null, "lower_mark_eV": null, "upper_mark_eV": -1.8}, "S 3p": {"electrons_per_atom": 4.8, "centre_eV": -2.72, "lower_mark_eV": -4.7, "upper_mark_eV": -0.6}}, "shares_within_0.3_eV_of_the_valence_band_top_percent": {"S 3p": 65, "Ag 4d": 23, "Y 4d": 4, "As 4s": 4, "As 4p": 1, "the rest": 3}, "shares_within_0.3_eV_of_the_conduction_band_bottom_percent": {"As 4p": 46, "S 3p": 10, "Y 4d": 3, "Ag 4d": 1, "the rest": 41}, "shares_of_the_highest_filled_state_percent": {"S 3p": 65, "Ag 4d": 15, "As 4s": 12, "Y 4d": 6, "the rest": 2}, "shares_of_the_lowest_empty_state_percent": {"As 4p": 47, "S 3p": 6, "Ag 4d": 2, "the rest": 46}}, "structure": {"cell": {"a": 7.889, "c": 18.601}, "sites": [["Ag", "3a", 0, 0, 0], ["Ag", "9e", 0.5, 0, 0], ["Y", "9d", 0.5, 0, 0.5], ["As", "3b", 0, 0, 0.5], ["S", "6c", 0, 0, 0.2464], ["S", "18h", 0.1607, 0.8393, 0.5789]], "relaxed_in": "r²SCAN", "starting_structure": "a calculated one from the Alexandria database"}, "ground_state": {"method": "r²SCAN", "program": "our DFT code", "energy_above_hull_meV_per_atom": 72, "magnetic_order": "none"}, "notes_on_the_results": {"notes": ["Part of Y 4d lies far down, among the s bands, which pull its lower mark down to −12.4 eV, and can pull its centre too, which comes out at −4.01 eV, so neither is given as a value.", "Part of As 4p lies far down, among the s bands, which pull its lower mark down to −11.4 eV, and can pull its centre too, which comes out at −4.79 eV, so neither is given as a value.", "The rest of the states lies in shells that aren't named, such as most elements' outer s, or in no orbital, as between the atoms. At the conduction-band bottom it is so large that the named shells are a poor description. Most metals' empty p shells aren't projected on, so their neighbours' counts and shares take in part of that weight."]}, "run_times": {"this_property": ["Our DFT code, r²SCAN single point with density of states (16 atoms, 5×5×5 k-mesh, 9×9×9 k-mesh for the density of states): 26 s on 16 vCPUs (AMD EPYC)."]}}